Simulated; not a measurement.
{"formula": "BaAgSb", "space_group": "I4_1md", "property": "Bader charges", "method": {"name": "r²SCAN+rVV10, with Bader's analysis of the density", "program": "our DFT code", "known_error": "In our tests on over 100 crystals, our DFT code's and VASP's mean charges of an element differed by 0.01 e in the median, and by about 0.3 e at most, in perchlorates, where our DFT code's match a calculation with all the electrons."}, "notes": ["A Bader charge is not an oxidation state: in a salt it's usually smaller, and in an alloy it also counts how the atoms share the space.", "Our own script averages the atoms' charges, and gives any maximum of the density on a bond between two like atoms of a non-metal or metalloid to those atoms.", "The values leave out spin–orbit coupling."], "caution": "The crystal's structure or ground state is in some doubt; see the notes after the results.", "structure": {"cell": {"a": 4.76, "c": 16.672}, "sites": [["Ba", "4a", 0, 0, 0], ["Ag", "4a", 0, 0, 0.4163], ["Sb", "4a", 0, 0, 0.5827]], "relaxed_in": "r²SCAN+rVV10", "starting_structure": "a calculated one from the Alexandria database"}, "values": {"mean_charges_e": {"Ba": 1.33, "Ag": -0.37, "Sb": -0.96}, "mean_basin_volumes_Å3": {"Ba": 28.9, "Ag": 27.3, "Sb": 38.2}}, "ground_state": {"method": "r²SCAN+rVV10", "program": "our DFT code", "energy_above_hull_meV_per_atom": 48, "magnetic_order": "none"}, "notes_on_the_results": {"notes": ["The remaining notes are on the crystal's structure and ground state.", "The crystal lies 48 meV per atom above another structure of this formula, one from the Materials Project in space group P6_3/mmc.", "In r²SCAN+rVV10, a gap as narrow as this crystal's is often half the real one, or less."]}, "run_times": {"this_property": ["Our DFT code, r²SCAN+rVV10 single point with Bader charges (6 atoms, 243 k-points): 34 s on 4 vCPUs (Intel Xeon)."]}}